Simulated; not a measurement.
{"formula": "La4GeBiTe2", "space_group": "P2/m", "property": "orbital make-up of the electronic states", "method": {"name": "r²SCAN+rVV10, with Löwdin's projections of the states", "program": "our DFT code", "known_error": "In our tests on 61 crystals, our DFT code and VASP agreed within 0.05 eV on a centre and 1 point on a share nine times in ten, but another choice of orbitals often changes a share by 10 to 60% of itself, and typically moves a centre by 0.1 eV, or by 0.3 for an early metal's d and 0.7 for a metal's p."}, "notes": ["Our DFT code projects the states on free atoms' orbitals, made orthogonal by Löwdin's method, and our own script averages over energy, so counts and shares are approximate.", "A shell's centre is the mean energy of the middle 80% of its filled states, over all its element's atoms, and its marks are the means around their 10% and 90% points. Its count includes its share of the bonds, so a formally empty shell has one too.", "Energies are from the Fermi level, and states are counted down to −12 eV, or −17 for La 5d, Ge 4s, Ge 4p, Bi 6s, Bi 6p, Te 5s and Te 5p. A shell may have gaps between its marks, so its centre is a mean and needn't be a level. Weight in a distant band can pull a mark far out, and the centre too.", "Densities of states are of both spins, and are converged to about 5%, except beside narrow peaks and in dips. Those at the Fermi level are averaged over about 0.1 eV, so beside a steep edge they take in its tail.", "The rest of the states lies in shells that aren't named, such as most elements' outer s, or in no orbital, as between the atoms. Most metals' empty p shells aren't projected on, so their neighbours' counts and shares take in part of that weight.", "The d shell of La is wide enough to take in part of the neighbours' states, so its weight in the filled states and at the Fermi level can be too high.", "The f shell of La is empty in the free atom, so its count is mixed in from other states, and its weight in the filled states and at the Fermi level depends much on the projection.", "These states are calculated without spin–orbit coupling, which would split Bi 6p and Te 5p."], "values": {"filled_shells": {"La 5d": {"electrons_per_atom": 2.0, "centre_eV": null, "lower_mark_eV": null, "upper_mark_eV": -0.8}, "La 4f": {"electrons_per_atom": 0.2, "centre_eV": -1.88, "lower_mark_eV": -4.4, "upper_mark_eV": -0.5}, "Ge 4s": {"electrons_per_atom": 1.4, "centre_eV": -7.65, "lower_mark_eV": -7.7, "upper_mark_eV": -7.3}, "Ge 4p": {"electrons_per_atom": 3.1, "centre_eV": -1.36, "lower_mark_eV": -2.1, "upper_mark_eV": -1.1}, "Bi 6s": {"electrons_per_atom": 1.5, "centre_eV": -10.76, "lower_mark_eV": -10.8, "upper_mark_eV": -10.7}, "Bi 6p": {"electrons_per_atom": 3.6, "centre_eV": -2.2, "lower_mark_eV": -3.2, "upper_mark_eV": -1.6}, "Te 5s": {"electrons_per_atom": 1.6, "centre_eV": -11.87, "lower_mark_eV": -12.1, "upper_mark_eV": -11.6}, "Te 5p": {"electrons_per_atom": 4.5, "centre_eV": -3.64, "lower_mark_eV": -4.3, "upper_mark_eV": -2.5}}, "states_at_the_fermi_level_per_eV_per_atom": 0.3, "mean_states_per_eV_per_atom_in_ranges_from_the_fermi_level": {"−1.5 to 0 eV": 0.51, "−0.3 to 0 eV": 0.25, "0 to 0.3 eV": 0.44, "0 to 1.5 eV": 0.89}, "shares_at_the_fermi_level_percent": {"La 5d": 74, "La 4f": 11, "Te 5p": 4, "Ge 4p": 4, "Bi 6p": 3, "the rest": 4}, "states_at_the_fermi_level_per_eV_per_atom_of_its_element": {"La 5d": 0.44, "La 4f": 0.065, "Ge 4s": 0.001, "Ge 4p": 0.097, "Bi 6s": 0.001, "Bi 6p": 0.071, "Te 5s": 0.002, "Te 5p": 0.05}}, "structure": {"cell": {"a": 7.924, "b": 4.557, "c": 7.939, "beta": 109.3}, "sites": [["La", "2m", 0.2374, 0, 0.7589], ["La", "2n", 0.2306, 0.5, 0.2322], ["Ge", "1a", 0, 0, 0], ["Bi", "1f", 0, 0.5, 0.5], ["Te", "1e", 0.5, 0.5, 0], ["Te", "1g", 0.5, 0, 0.5]], "relaxed_in": "r²SCAN+rVV10", "starting_structure": "a calculated one from the Alexandria database"}, "ground_state": {"method": "r²SCAN+rVV10", "program": "our DFT code", "energy_above_hull_meV_per_atom": 15, "magnetic_order": "none"}, "notes_on_the_results": {"notes": ["Part of La 5d lies far down, among the s bands, which pull its lower mark down to −7.6 eV, and can pull its centre too, which comes out at −2.57 eV, so neither is given as a value.", "Within 1.5 eV of the Fermi level the density of states, per eV and atom and averaged over about 0.1 eV, is highest (3.31) at the upper end of that range. Within 1.5 eV of the Fermi level it is lowest (0.052) at −0.75 eV."]}, "run_times": {"this_property": ["Our DFT code, r²SCAN+rVV10 single point with density of states (8 atoms, 200 k-points, 1,215-point k-mesh for the density of states): 42 s on 16 vCPUs (AMD EPYC)."]}}